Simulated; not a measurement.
{"formula": "HgPdF5", "space_group": "C2/c", "property": "refractive index and optical absorption", "method": {"name": "r²SCAN by independent particles, moved to HSE06's gap, without excitons, local fields, phonons or spin–orbit coupling", "program": "dft", "known_error": "We have no test on magnets, and in our tests on 54 other crystals with direct gaps over 1.2 eV, it missed the refractive index measured below the gap by 3% on average."}, "notes": ["Spin–orbit coupling, which is left out, may change the gap and this spectrum.", "The onsets share the error of HSE06's gap. In our one test on a magnet of a 4d or 5d metal HSE06's gap was about 2 eV wider than the measured one, and in 44 magnetic insulators of 3d metals it missed by 0.7 eV on average.", "The remaining notes are on the crystal's structure and ground state.", "r²SCAN can choose the wrong magnetic order, or give one to a crystal that really has none."], "caution": "Some of these results are doubtful; see the notes after them.", "structure": {"cell": {"a": 8.727, "b": 6.187, "c": 8.27, "beta": 113.98}, "sites": [["Hg", "4e", 0, 0.4698, 0.25], ["Pd", "4a", 0, 0, 0], ["F", "4e", 0, 0.0852, 0.25], ["F", "8f", 0.0705, 0.2999, 0.993], ["F", "8f", 0.2286, 0.1036, 0.6313]], "relaxed_in": "r²SCAN", "starting_structure": "a calculated one from the Alexandria database"}, "values": {"refractive_index_at_long_wavelengths": 2.06, "electronic_permittivity": 4.25, "refractive_index_at_589_nm": 2.35, "refractive_index_at_589_nm_by_polarisation": {"along b": 1.94, "nearly perpendicular to the bc plane": 2.07, "at 3° from c": 2.93}, "birefringence_at_long_wavelengths": 0.497, "birefringence_at_589_nm": 0.984, "abbe_number": null, "onset_of_direct_absorption_at_1_per_μm_eV": 2.39, "onset_above_band_gap_eV": 0.24, "onset_of_direct_absorption_at_10_per_μm_eV": 2.85, "direct_absorption_at_589_nm_per_μm": 0, "efficiency_of_an_ideal_solar_cell_0.5_μm_thick_by_direct_absorption_percent": 12.7}, "ground_state": {"method": "r²SCAN", "program": "dft", "energy_above_hull_meV_per_atom": 32, "magnetic_order": "antiferromagnetic"}, "notes_on_the_results": {"notes": ["Every transition is moved up by 1.59 eV, which makes the least direct gap 2.39 eV, as in HSE06. The band gap in HSE06 is 2.15 eV, and without phonons nothing is absorbed between the two.", "The transition across r²SCAN's least direct gap is weak: its Kane energy 2|p|²/m is 0.11 eV, as a mean over polarisations. That is summed over the 2 transitions within about 0.03 eV of the lowest. The first transition at that point whose mean Kane energy is 1 eV or more lies 0.59 eV higher.", "Some polarisation reaches 1 per μm at 2.39 eV, and at 2.51 eV all of them do, a spread of 0.12 eV. The first polarisation lies along c and the last nearly perpendicular to the bc plane, 83° apart.", "Up to 9 eV, the mean ε₂, smoothed by 0.1 eV, has peaks of 10 at 3.0 eV, 1.5 at 4.4 eV and 4.2 at 6.7 eV.", "The mean index rises by 0.4549 from 656 to 486 nm, for an Abbe number of 3.0, which doesn't count, since the crystal absorbs at or near those wavelengths.", "Sunlight (AM1.5G) offers 11.5 mA/cm² above the band gap of 2.15 eV, of which a film 500 nm thick on a mirror, with no reflection at its front, absorbs 7.5 by direct transitions. With only the radiative loss of a perfect absorber with that gap, a film's efficiency would be 12.7%. That is as uncertain as the absorption near the edge.", "The shift exceeds the gap that it corrects, so the strength of the absorption near the edge is uncertain. Where that absorption is strong, the index is uncertain too, even at long wavelengths. In a magnet one shift for all transitions is crude, and those within an ion's own shell, which colour many such crystals, are missing. If p, d or f levels of Hg form a band edge, spin–orbit coupling mixes them, which can brighten a weak or forbidden transition, though not one that parity forbids, and can shrink the spread between polarisations.", "The remaining notes are on the crystal's structure and ground state.", "Without a U, the gap in r²SCAN of a compound with moments on an open d shell can be several times too narrow."]}, "run_times": {"this_property": ["HSE06 single point with band energies (28 atoms, 24 k-points, bands at 5 k-points, spin-polarised): 52 s on 16 vCPUs (AMD EPYC).", "r²SCAN single point with independent-particle optics (28 atoms, 100 k-points, 50-point k-mesh for the optics, 252 bands, k·p interpolation between the k-points, spin-polarised): 2.6 min on 16 vCPUs (Intel Xeon).", "r²SCAN single point with independent-particle optics (28 atoms, 100 k-points, 1 k-point for the optics, 57 empty bands, spin-polarised): 79 s on 16 vCPUs (Intel Xeon).", "Together these used 77 vCPU-minutes."]}}